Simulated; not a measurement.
{"formula": "Ba2CaWO6", "space_group": "I4/m", "property": "point defect", "of": {"defect": "Ca on Ba's site"}, "method": {"name": "r²SCAN supercell at one k-point, searched from several starting structures in PBEsol, relaxed in VASP, given its energies by single points in our DFT code, corrected for its size, and set against HSE06's band edges", "program": "VASP 6.6.1 for the supercells' structures, with our DFT code for their energies, our DFT code for the band edges and the permittivity, and pydefect 0.10.1 for the correction", "known_error": "This sort of defect wasn't checked systematically, but donors' levels deeper than 0.1 eV were 0.4 eV from measured ones on average, and anion vacancies' 0.6 eV, and localised holes were up to 0.8 eV too deep; formation energies were 0.5 eV off for Schottky and Frenkel pairs, nearly all in halides, and a like calculation of neutral oxygen vacancies was 0.8 eV off. All those tests but the oxygen vacancies' had VASP's energies for the supercells, and not our DFT code's. The cells weren't relaxed again in our DFT code, which would usually change the energies only slightly. A capture's relaxation and emission peak are more sensitive to that."}, "notes": ["Charges from +2 to −2 were calculated, in a supercell of 60 atoms whose images lie 10.3 Å apart. There, at one mean-value k-point, away from Γ, VASP relaxed 18 defect structures with PBEsol, and then, with r²SCAN, the best at each charge that the defect held. A relaxation stops, often at its first step in the second functional, once it is predicted to gain under 4 meV more in the first or 8 meV in the second, and that gain is counted. One that runs out of steps may have up to 50 meV left. The size correction (after Kumagai and Oba) uses a static permittivity of 24 to 27 by axis.", "The remaining notes are on the crystal's structure and ground state.", "In a wide-gap oxide of Ti, V, Nb, Ta, Mo or W, the gap in r²SCAN is typically 0 to 15% below the measured edge of absorption, by our tests."], "caution": "Some of these results are doubtful; see the notes after them.", "values": {"host_band_gap_eV": 4.33, "stable_charges": [2, 1, 0], "transition_levels": [{"charges": "+2/+1", "above_valence_band_eV": null, "below_conduction_band_eV": null}, {"charges": "+1/0", "above_valence_band_eV": 0.86, "below_conduction_band_eV": 3.46, "kind": "hole localised at the defect"}], "formation_energy_with_fermi_level_at_valence_band_top_eV": {"+2": null, "+1": -0.04, "0": 0.82}, "formation_energy_with_fermi_level_in_mid_gap_eV": 0.82, "growth_for_these_energies": {"favours_the_defect": "most", "chemical_potentials_from_elements_at_0_K_eV": {"Ca": -5.34, "Ba": -5.41}, "in_equilibrium_with": ["solid Ca₃WO₆ from the Materials Project"]}, "opposite_growth": {"chemical_potentials_from_elements_at_0_K_eV": {"Ca": -5.75, "Ba": -4.42}, "in_equilibrium_with": ["solid Ba₃WO₆ (structure by analogy)"], "adds_to_formation_energy_eV": 1.4}, "unpaired_electrons": {"+2": null, "+1": 1, "0": 0}, "capture_of_a_carrier": {"charge_before": 1, "captures": "electron", "zero_phonon_line_eV": 3.46, "relaxation_energy_eV": 1.45, "mean_phonon_energy_meV": 52, "huang_rhys_factor": 27.7, "classical_barrier_to_nonradiative_capture_eV": 0.7, "emission_peak_if_radiative_eV": 2.01, "emission_width_at_300_K_eV": 0.74}}, "structure": {"cell": {"a": 5.928, "c": 8.44}, "sites": [["Ba", "4d", 0, 0.5, 0.25], ["Ca", "2a", 0, 0, 0], ["W", "2b", 0, 0, 0.5], ["O", "4e", 0, 0, 0.2716], ["O", "8h", 0.2442, 0.2998, 0]], "relaxed_in": "r²SCAN", "starting_structure": "a measured one from the Crystallography Open Database"}, "ground_state": {"method": "r²SCAN", "program": "our DFT code", "energy_above_hull_meV_per_atom": 0, "magnetic_order": "none"}, "notes_on_the_results": {"notes": ["Aligned by the mean electrostatic potential, HSE06's valence-band top lies 0.72 eV below r²SCAN's, and its conduction-band bottom 0.35 eV above r²SCAN's, whose gap is 3.25 eV with the supercell's settings. These values leave out spin–orbit coupling, which narrows the ground state's gap by 0.02 eV. Unless it is said below, a deep level stays put while those edges move, so its depth changes by that edge's shift.", "The formation energies and levels are from single points in our DFT code with r²SCAN, at the same k-point, on the structures that VASP relaxed: the perfect cell's and the defect's at charges of +2, +1 and 0, and also as the trapped hole distorts it. The elements' energies are our DFT code's too, as the chemical potentials are. The structures, the spins, the orbitals that decide which states count and the relaxation that follows a capture are VASP's. So are r²SCAN's own gap and band edges above, and the energy by which the perfect crystal traps a carrier, which therefore compares only roughly with the energies here.", "The level (+2/+1) isn't settled, since if the localised hole comes out too deep, it comes out too near the valence band. At the level (+1/0) the hole is localised on a pair of O that were 2.67 Å apart. Its energy is taken from the orbital that it empties, in the distorted cell with that orbital filled, since r²SCAN would spread it out, and moves with the valence-band top from r²SCAN to HSE06.", "At a charge of 0, it has 6 O at 2.47 to 2.58 Å, where Ba had 12 O at 2.82 to 3.15 Å (of which 6 O are now 3.37 to 3.56 Å away), and lies 0.6 Å off the site. At a charge of +2, it has 9 O at 2.51 to 3.30 Å, where Ba had 12 O at 2.82 to 3.15 Å (of which 3 O are now 3.42 to 3.49 Å away), and lies 0.5 Å off the site, and 2 O atoms have moved 0.8 Å towards the defect's site, and two O have formed a bond of 1.51 Å. At a charge of +1 the defect has the localised hole. It is shared by two O, which close from 2.67 to 2.27 Å and hold 47% and 42% of its orbital.", "At a charge of +1 the defect can capture an electron from the conduction-band bottom, which frees 3.46 eV. The atoms then move, by 3.8 amu^½ Å in mass-weighted distance, and give 1.45 eV to phonons, so the emission peaks at 2.01 eV. Of that relaxation, 0.40 eV is the correction for the cell's size, mostly for the ions' polarisation beyond it. The motion and its forces are only those within the cell. By the forces that set off that motion, the phonons' mean energy is 52 meV, and so the Huang–Rhys factor is 28. That makes the band 0.65 eV wide at half its height in the cold, and 0.74 eV at 300 K. The two states' parabolas cross 0.70 eV up, which is the classical barrier to capture without light. Any error in HSE06's gap passes into these energies. Stiff modes rule the phonons' mean energy, so the Huang–Rhys factor is a lower bound. The electron is taken from its band's edge, though by this method it first traps itself in this crystal, by 0.20 eV, which would lower the zero-phonon line by as much. In our tests in GaN, this method's emission peaks were 0.15 to 0.9 eV too low.", "By this method a hole also traps itself in the perfect crystal, by 0.68 eV, so no more than the rest of its depth binds it to the defect.", "O₂ is taken as no richer than at 1000 K and 1 bar, and all else is at 0 K. With the Fermi level near enough to the valence-band top its energy is below zero, so it would form until it had pushed the Fermi level back.", "The charge +1 came out stable by no more than this method's error, so it may not be stable at all. An electron that might trap itself beside it wasn't sought. This Ca has no valence electron left to give once the defect's charge is 0, so at +2 the further holes are on the host's atoms. Only the nearest neighbours are listed, so longer bonds may be left out. In such a compound of W, HSE06's gap may be too wide as well as too narrow, and the levels' depths err with it. The edges' error also passes into the formation energies of charged states, and of those with a shallow or localised carrier.", "With two or more holes, this defect may have a lower structure than the search found, since the atoms around it can then bond or move in more ways than were tried. So the values that this is likeliest to change aren't given, and the others are for the structures that were found."]}, "run_times": {"this_property": ["Our DFT code, HSE06 single point with band energies (10 atoms, 4×4×4 k-mesh, bands at 1 k-point): 28 s on 16 vCPUs (AMD EPYC).", "Our DFT code, r²SCAN single point with band energies, 2 runs (10 atoms, 5×5×5 k-mesh): 5 s (bands at 4 k-points) and 9 s (bands at 16 k-points) on 4 vCPUs.", "Our DFT code, r²SCAN DFPT Γ-point phonons, permittivity and Born charges with their ground state (10 atoms, 4×4×4 k-mesh, further k-points of its own for the field's response): 15 s on 16 vCPUs (AMD EPYC).", "pydefect, finite-size charge corrections, 35 runs: 2 to 4 s each on 4 vCPUs (AMD EPYC), summing to 80 s.", "Our DFT code, r²SCAN single point, 5 runs (60 atoms, 1 k-point): from 14 s to 34 s on 4 vCPUs (Intel Xeon), summing to 1.8 min.", "Its runs, timed or not, include those on the perfect crystal, and any on an element, but not those behind its hull of competing phases."]}}